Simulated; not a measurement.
{"property": "migration barrier of a dopant or an impurity", "host": "ZrN", "host_structure": "rock-salt", "guest": "Re", "defect": "Re on a site of Zr, paired with a vacancy of Zr", "definition": "The highest point of the lowest path that was found on which the guest can travel without end in at least one direction, counted from the defect's lowest form (a form is a relaxed local minimum). As for diffusion in equilibrium, the path needn't pass through that form, though a guest that starts there has to get out of it first. Only paths on which the vacancy stays within 4.6 Å of the guest's site count, so the path has any way that the vacancy needs round the guest as well as their exchange. At most one host atom may be on a site of another element, and it has to stay near the guest. It leaves out the energy to form the vacancy.", "method": "Plane-wave PAW DFT in our DFT code, on the host's r²SCAN lattice, with the supercell fixed and all atoms free. Forms were relaxed from many starts and joined by climbing-image elastic bands, in r²SCAN at 420 eV, in 128 sites with 2×2×2 k-points. In all it took 9 relaxations and 9 bands in r²SCAN. r²SCAN's barrier is from single points on the deciding structures, at 520 eV with 4×4×4 k-points. It has no spin polarisation. There is no zero-point, thermal, spin–orbit or added dispersion term.", "known_errors": "r²SCAN missed 10 measured activation energies of solutes in Cu and Al by 0.23 eV on average (at worst 0.56 too low). No other host was checked. The search can miss a lower form or path. A second one, with other random starts and twice the effort, moved 3 of 97 barriers by over 0.1 eV. VASP, on the same structures, came within 0.02 eV of 18 r²SCAN barriers of closed-shell defects in hosts with a gap, on average, and 0.11 at worst.", "doubts": ["Some of these results are doubtful; see the notes after them."], "migration_barrier_eV": {"r2SCAN": 3.4}, "r2SCAN_barrier_is_for_travel": "in all three dimensions", "highest_hop_in_which_the_guest_moves": {"top_over_the_lowest_form_eV": {"r2SCAN": 3.16}, "top_over_its_own_lower_end_in_r2SCAN_as_relaxed_eV": 2.88}, "directions": {"about": "These are r²SCAN's as relaxed, and those by extent count from form A. Directions and planes are in the conventional cell, and stand for their equivalents, which together may span more dimensions than one path does. All but the lowest had a lighter search, and so are upper bounds.", "r2SCAN_barriers_by_extent_of_travel_eV": {"in all three dimensions": 3.38}}, "path": {"about": "Structures and energies here are r²SCAN's as relaxed, before the final single points, and energies count from form A. A letter stands for all of a form's copies by symmetry, and a hop may be taken either way. Up to five of the lowest forms are listed, with those on the path. Other atoms than those named may lie well off their sites.", "forms": {"A": {"r2SCAN_energy_eV": 0.0, "is": "Re on a site of Zr, with a site of Zr empty 4.6 Å from its own. Nearest to the guest are 6 N at 2.25 to 2.30 Å."}, "B": {"r2SCAN_energy_eV": 0.34, "is": "Re on a site of Zr, with a site of Zr empty 3.2 Å from its own. Nearest to the guest are 6 N at 2.26 to 2.33 Å."}}, "hops": [{"hop": 1, "between": ["B", "B"], "largest_moves": "Zr by 3.0 Å", "r2SCAN_energies_along_it_eV": [0.34, 0.59, 1.92, 3.07, 3.38, 3.37, 3.28, 1.99, 0.85, 0.34], "is_the_highest": true}, {"hop": 2, "between": ["B", "B"], "largest_moves": "Re by 3.2 Å", "r2SCAN_energies_along_it_eV": [0.34, 0.71, 1.49, 2.3, 3.21, 2.49, 1.55, 0.81, 0.35]}], "a_sequence_of_hops_that_repeats": [1, 2], "at_the_highest_saddle": "Nearest to the guest are 3 N at 2.07 to 2.17 Å and 2 N at 2.37 to 2.51 Å.", "r2SCAN_top_of_the_lowest_path_found_that_passes_through_A_as_relaxed_eV": 4.44}, "r2SCAN_as_relaxed_by_sites_in_the_supercell_eV": {"128": 3.38}, "structures": {"about": "The cells are the host's r²SCAN ones. The atoms are those within 4.5 Å of the guest, in Å from it, as r²SCAN relaxed them. The saddle needn't lie beside the lowest form.", "space_group": "Fm-3m (225)", "conventional_cell_ang": [[4.586, 0.0, 0.0], [0.0, 4.586, 0.0], [0.0, 0.0, 4.586]], "supercell_ang": [[0.0, 9.172, 9.172], [9.172, 0.0, 9.172], [9.172, 9.172, 0.0]], "lowest_form": ["Re 0.00 0.00 0.00", "N 0.02 0.01 2.25", "N 0.02 0.01 -2.26", "N -2.28 0.01 0.15", "N 0.02 -2.28 0.14", "N 0.02 2.29 0.14", "N 2.30 0.01 0.14", "Zr -2.22 0.01 -2.12", "Zr 0.02 -2.24 -2.12", "Zr 0.02 2.26 -2.13", "Zr 2.28 0.01 -2.13", "Zr -2.24 -2.25 0.13", "Zr -2.24 2.27 0.13", "Zr 2.28 -2.25 0.13", "Zr 2.28 2.27 0.13", "Zr -2.20 0.01 2.45", "Zr 0.02 -2.21 2.45", "Zr 0.02 2.23 2.45", "Zr 2.24 0.01 2.45", "N -2.27 -2.28 -2.16", "N -2.27 2.30 -2.16", "N 2.31 -2.28 -2.16", "N 2.31 2.30 -2.16", "N -2.27 -2.28 2.42", "N -2.27 2.30 2.42", "N 2.31 -2.28 2.42", "N 2.31 2.30 2.42"], "highest_saddle": ["Re 0.00 0.00 0.00", "N 0.23 -2.04 0.31", "N 0.22 0.42 -2.07", "N -2.11 0.40 0.27", "N 2.30 0.42 0.39", "N 0.26 0.33 2.48", "Zr 1.00 2.08 1.45", "Zr 0.22 -1.91 -2.02", "Zr -2.06 -1.90 0.27", "Zr -2.03 0.38 -1.98", "N -0.01 3.04 0.05", "Zr 2.49 -1.90 0.28", "Zr 2.47 0.46 -1.93", "Zr 0.21 -1.93 2.58", "Zr -2.03 0.44 2.53", "Zr 0.24 2.70 -2.04", "Zr -2.11 2.69 0.27", "N -2.09 -1.94 -2.04", "N 2.49 -1.88 -2.01", "Zr 2.66 0.25 2.67", "N -2.07 -1.89 2.55", "N -2.08 2.69 -2.03", "N 2.51 -1.95 2.57", "N 2.49 2.69 -2.10", "Zr 0.22 -4.24 0.27", "N -2.11 2.68 2.54", "Zr 0.23 0.39 -4.33", "Zr -4.38 0.39 0.27"]}, "notes_on_the_results": {"doubts": ["The lowest form has the vacancy as far from the guest as the definition allows, so they may repel, and be kept together only by the definition. r²SCAN's barrier counts from a separation of 4.6 Å, and leaves out any work to bring the vacancy there."]}, "warnings_in_any_run_including_those_set_aside": {"cutoff_below_recommended": "The cutoff of 420 eV is below the recommended 500 eV.", "neb_end_point": "The last end point has a residual force of 0.128 eV/Å, so the barrier from this end point is underestimated.", "neb_electronic_states": "The barrier may be based on energies from two different electronic states."}, "run_times": ["a stretch of the search, which is many r²SCAN relaxations and elastic bands, in our DFT code, 3 runs (127 atoms): 1,448 to 6,491 s each on 16 vCPUs (AMD EPYC).", "r²SCAN single point, at the higher cutoff and on the finer mesh, in our DFT code, 3 runs (127 atoms): 396 to 644 s each on 16 vCPUs (AMD EPYC)."]}